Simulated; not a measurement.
{"formula": "SrTiGeO5", "space_group": "C2/c", "property": "refractive index and optical absorption", "method": {"name": "r²SCAN by independent particles, moved to HSE06's gap, without excitons, local fields, phonons or spin–orbit coupling", "program": "dft", "known_error": "In our tests on 54 crystals with direct gaps over 1.2 eV, it missed the refractive index measured below the gap by 3% on average, while Abbe numbers were about a quarter too high, and absorption near the edge was often only half the measured."}, "notes": ["The onsets share the error of HSE06's gap. In our tests on 35 oxides of early transition metals to which it gave over 4 eV, HSE06's gap was always wider than the measured one, mostly an edge of absorption, by 1.0 eV on average.", "Coordinates of k are in the reciprocal axes of the conventional cell.", "The remaining notes are on the crystal's structure and ground state.", "In a wide-gap oxide of Ti, V, Nb, Ta, Mo or W, the gap in r²SCAN is typically 0 to 15% below the measured edge of absorption, by our tests."], "values": {"refractive_index_at_long_wavelengths": 1.98, "electronic_permittivity": 3.93, "refractive_index_at_589_nm": 2.04, "refractive_index_at_589_nm_by_polarisation": {"nearly perpendicular to the bc plane": 1.96, "along b": 1.98, "at 3° from c": 2.16}, "birefringence_at_long_wavelengths": 0.171, "birefringence_at_589_nm": 0.2, "abbe_number": 25, "onset_of_direct_absorption_at_1_per_μm_eV": 4.57, "onset_above_band_gap_eV": 0.13, "onset_of_direct_absorption_at_10_per_μm_eV": 4.79, "direct_absorption_at_589_nm_per_μm": 0, "efficiency_of_an_ideal_solar_cell_0.5_μm_thick_by_direct_absorption_percent": 0.0}, "structure": {"cell": {"a": 6.797, "b": 9.082, "c": 7.203, "beta": 113.32}, "sites": [["Sr", "4e", 0, 0.329, 0.25], ["Ti", "4a", 0, 0, 0], ["Ge", "4e", 0, 0.6863, 0.25], ["O", "4e", 0, 0.0583, 0.25], ["O", "8f", 0.0982, 0.2051, 0.6036], ["O", "8f", 0.1943, 0.433, 0.9165]], "relaxed_in": "r²SCAN", "starting_structure": "a guess, made by putting other elements into a known structure and scaling its cell"}, "ground_state": {"method": "r²SCAN", "program": "dft", "energy_above_hull_meV_per_atom": 0, "magnetic_order": "none"}, "notes_on_the_results": {"notes": ["Every transition is moved up by 1.18 eV, which makes the least direct gap 4.54 eV, as in HSE06. The band gap in HSE06 is 4.44 eV, and without phonons nothing is absorbed between the two.", "The transition across r²SCAN's least direct gap, at a point near k = (0, 0.12, 0), is weak: its Kane energy 2|p|²/m is 0.35 eV, as a mean over polarisations. The first transition at that point whose mean Kane energy is 1 eV or more lies 0.49 eV higher.", "Some polarisation reaches 1 per μm at 4.54 eV, and at 4.74 eV all of them do, a spread of 0.20 eV. The first polarisation lies perpendicular to the ab plane and the last along b, 90° apart.", "Up to 12 eV, the mean ε₂, smoothed, has peaks of 5.4 at 5.4 eV, 3.5 at 8.2 eV and 3.0 at 10.5 eV."]}, "run_times": {"this_property": ["HSE06 single point with band energies (16 atoms, 30 k-points, bands at 6 k-points): 25 s on 16 vCPUs (AMD EPYC).", "r²SCAN single point with independent-particle optics, 2 runs (16 atoms, 84 k-points): 22 s (1 k-point for the optics, 45 empty bands) and 3.6 min (66 empty bands) on 4 vCPUs (AMD EPYC).", "Together these used 22 vCPU-minutes."]}}